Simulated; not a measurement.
{"formula": "VMnRuIr", "space_group": "F-43m", "property": "plasma frequency and Fermi velocity", "method": {"name": "r²SCAN", "program": "The DFT code and BoltzTraP2 26.3.1", "known_error": "In our tests on 28 metals, its plasma frequencies missed the measured ones by 13% in the median and were mostly too high, most of all in the magnets Fe and FeSn, at 1.7 and 2.6 times the measured."}, "notes": ["BoltzTraP2 interpolated the bands from 111 irreducible k-points. The sums over the Fermi surface are at 300 K, without spin–orbit coupling, averaged over magnetic domains. The plasma frequency is Drude's, unscreened. All electrons are taken to have one mean free path λ, which isn't calculated. Correlations that make electrons heavier are left out.", "These are the figures of the magnetic order that is given, and can change much with that order.", "The remaining notes are on the crystal's structure and ground state.", "A non-collinear magnetic order, of which none was calculated, may be lower.", "r²SCAN can give a metal moments that are too large, or that the real one lacks, and can choose the wrong order."], "caution": "The crystal's structure or ground state is in some doubt; see the notes after the results.", "values": {"plasma_frequency_eV": 2.5, "rms_fermi_velocity_1e5_m_per_s": 3.46, "resistivity_times_mean_free_path_1e-16_ohm_m2": 28.2}, "structure": {"cell": {"a": 6.025}, "sites": [["V", "4a", 0, 0, 0], ["Mn", "4b", 0.5, 0.5, 0.5], ["Ru", "4c", 0.25, 0.25, 0.25], ["Ir", "4d", 0.75, 0.75, 0.75]], "relaxed_in": "r²SCAN", "starting_structure": "a calculated one from the Alexandria database"}, "ground_state": {"method": "r²SCAN", "program": "dft", "energy_above_hull_meV_per_atom": 8, "magnetic_order": "antiferromagnetic", "kind_of_order_is_decided_in_this_method": false}, "notes_on_the_results": {"notes": ["On their own k-mesh, these sums have 0.27 states per eV and atom at the Fermi level.", "The remaining notes are on the crystal's structure and ground state.", "The magnetic order is undecided, since the lowest states are too close to rank with confidence.", "In its magnetic order, a distortion shifts atoms by up to 0.02 Å, which is averaged out in the structure that is given."]}, "run_times": {"this_property": ["r²SCAN single point with band energies, 3 runs (16 atoms, 1,024 k-points, spin-polarised): from 52 s (bands at 49 k-points) to 2.4 min (bands at 320 k-points) on 16 vCPUs (AMD EPYC), summing to 4.1 min.", "BoltzTraP2, band interpolation and Boltzmann transport, 2 runs (16 atoms, 18 bands): 6 s (49 irreducible k-points) and 6 s (111 irreducible k-points) on 4 vCPUs (AMD EPYC).", "Together these used 67 vCPU-minutes."]}}